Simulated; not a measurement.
{"formula": "ZnHfN2", "space_group": "P3m1", "property": "effective masses", "method": {"name": "r²SCAN without spin–orbit coupling or phonons, as the bare bands' conductivity masses, averaged over each edge's carriers at 300 K", "program": "The DFT code and BoltzTraP2 26.3.1", "known_error": "In our tests against HSE06 with spin–orbit coupling, r²SCAN's mean masses were 8% off for the electrons of 12 semiconductors and 13% off for the holes of nine, which were mostly too light."}, "notes": ["A carrier's mass is the harmonic mean over directions.", "The distance to the next band is the least at one k-point, among the states within 0.1 eV of the edge.", "Coordinates of k are in the reciprocal axes of the conventional cell.", "The remaining notes are on the crystal's structure and ground state.", "The gap in r²SCAN is typically 20 to 30% too narrow, by our tests."], "caution": "The crystal's structure or ground state is in some doubt; see the notes after the results.", "structure": {"cell": {"a": 3.246, "c": 5.281}, "sites": [["Zn", "1a", 0, 0, 0], ["Hf", "1b", "1/3", "2/3", 0.4493], ["N", "1a", 0, 0, 0.6345], ["N", "1c", "2/3", "1/3", 0.1946]], "relaxed_in": "r²SCAN", "starting_structure": "a calculated one from the Materials Project"}, "values": {"electron_mass_mₑ": 1.0, "electron_masses_by_direction_mₑ": {"in the ab plane": 0.75, "along c": 4.3}, "electron_density_of_states_mass_mₑ": 7.4, "effective_density_of_conduction_states_at_300_K_per_cm3": 5.1e+20, "conduction_bottom_at": "near k = (0, 0.38, 0.38)", "distance_to_the_next_conduction_band_eV": 1.73, "hole_mass_mₑ": 0.58, "hole_masses_by_direction_mₑ": {"in the ab plane": 0.44, "along c": 1.6}, "hole_density_of_states_mass_mₑ": 1.2, "effective_density_of_valence_states_at_300_K_per_cm3": 3.2e+19, "valence_top_at": "Γ", "distance_to_the_next_valence_band_eV": 0.0}, "ground_state": {"method": "r²SCAN", "program": "dft", "energy_above_hull_meV_per_atom": 0, "magnetic_order": "none"}, "notes_on_the_results": {"notes": ["Two bands meet at the valence top.", "The remaining notes are on the crystal's structure and ground state.", "Learned potentials relaxed some other structures of this formula and put them higher, and DFT didn't calculate them, so one may still be lower."]}, "run_times": {"this_property": ["r²SCAN single point with band energies, 6 runs (4 atoms, 240 k-points): from 3 s (bands at 1 k-point) to 13 s (bands at 320 k-points) on 4 vCPUs, summing to 61 s.", "BoltzTraP2, band interpolation and Boltzmann transport (4 atoms, 3 bands, 645 irreducible k-points): 21 s on 4 vCPUs (AMD EPYC).", "Together these used 5.5 vCPU-minutes."]}}